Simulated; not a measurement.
{"formula": "Pd5Te8Se2", "space_group": "Cm", "property": "one free layer's structure and bands, and the energy to peel it off the crystal", "method": {"name": "r²SCAN+rVV10, with HSE06 for the gap that is marked so", "program": "dft", "known_error": "In our tests its exfoliation energies lay within the wide scatter of measurements for three crystals and 35% under the one measurement for a fourth, the gaps of 11 monolayers were on average a fifth narrower than tunnelling spectra give on a substrate (which itself narrows them), and the ionisation energies of three dichalcogenides were within 0.15 eV of the usual values on a substrate, so that with the narrow gaps their affinities came out 0.4 to 0.6 eV too large, while wide-gap BN's ionisation energy was 1.5 eV too small. Those tests were all without HSE06."}, "notes": ["Energies are for each Å² that the layer has in the crystal.", "A layer's two faces differ, and the crystal's layers all point one way, so the free layer's energy includes that of the field across it, which the crystal lacks.", "Here k is in the reciprocal vectors of the layer's cell.", "The layer is polar, so its ionisation energies and affinities are for its lower face and then its upper one, by the heights in its structure.", "The layer's other figures leave out spin–orbit coupling.", "The shortest contact between the crystal's layers is Te–Se.", "The layer was relaxed with about 14 Å of vacuum between its images, keeping its symmetry, and wasn't tested for distortions or unstable vibrations. Its cell is converged to about 0.3% by its stress, with any steps made between relaxations in fixed cells.", "The space group and the ground state are the bulk crystal's, as are the sizes of the errors in the later notes, though their warnings about the method hold for the layer too."], "caution": "Some of these results are doubtful; see the notes after them.", "structure": {"free_layer": {"layer_group_in_its_standard_setting": "cm11", "cell": {"a": 3.904, "b": 16.977, "gamma": 96.6}, "columns": ["element", "x", "y", "height_Å"], "atoms": [["Pd", 0.4025, 0.8049, -0.172], ["Pd", 0.9999, 0.9998, -0.055], ["Pd", 0.8052, 0.6105, -0.028], ["Pd", 0.6017, 0.2035, 0.14], ["Pd", 0.2037, 0.4074, 0.149], ["Te", 0.8695, 0.739, -1.573], ["Te", 0.4695, 0.9389, -1.551], ["Te", 0.2692, 0.5384, -1.343], ["Te", 0.0692, 0.1384, -1.306], ["Te", 0.6693, 0.3386, -1.254], ["Te", 0.5316, 0.0632, 1.435], ["Te", 0.7401, 0.4802, 1.516], ["Te", 0.1359, 0.2718, 1.573], ["Se", 0.9331, 0.8662, 1.125], ["Se", 0.3391, 0.6781, 1.184]], "relaxed_in": "r²SCAN+rVV10"}, "bulk_crystal": {"cell": {"a": 34.579, "b": 3.996, "c": 5.109, "beta": 89.47}, "sites": [["Pd", "2a", 0, 0, 0], ["Pd", "2a", 0.1927, 0, 0.0252], ["Pd", "2a", 0.3973, 0, 0.0131], ["Pd", "2a", 0.597, 0, 0.006], ["Pd", "2a", 0.7945, 0, 0.0235], ["Te", "2a", 0.1292, 0, 0.7317], ["Te", "2a", 0.2595, 0, 0.2956], ["Te", "2a", 0.3297, 0, 0.7526], ["Te", "2a", 0.4653, 0, 0.2712], ["Te", "2a", 0.5327, 0, 0.7236], ["Te", "2a", 0.7275, 0, 0.7607], ["Te", "2a", 0.8622, 0, 0.2842], ["Te", "2a", 0.9323, 0, 0.7443], ["Se", "2a", 0.0645, 0, 0.249], ["Se", "2a", 0.66, 0, 0.2676]], "relaxed_in": "r²SCAN+rVV10", "starting_structure": "a calculated one from the Materials Project"}}, "values": {"exfoliation_energy_meV_per_Å2": 38.4, "exfoliation_energy_meV_per_atom": 177, "layer_band_gap_eV": 0.21, "layer_gap_is_direct": null, "layer_least_direct_gap_eV": 0.3, "layer_least_direct_gap_at": "a point near k = (0, 0.1)", "layer_band_gap_hse06_eV": 0.43, "layer_band_gap_with_spin_orbit_eV": 0.0, "layer_ionisation_energy_eV": [4.68, 4.96], "layer_electron_affinity_eV": [4.47, 4.75], "layer_step_in_vacuum_level_eV": 0.28, "layer_magnetic_order": "none", "layer_thickness_between_outermost_nuclei_Å": 3.15, "layer_strain_when_freed_percent": {"least": -2.5, "greatest": -2.3}, "layer_spacing_in_the_crystal_Å": 5.11, "shortest_contact_between_layers_Å": 3.27}, "ground_state": {"method": "r²SCAN+rVV10", "program": "dft", "energy_above_hull_meV_per_atom": 5, "magnetic_order": "none"}, "notes_on_the_results": {"notes": ["The layer's gap comes out indirect, with its valence top at Γ and its conduction bottom at a point near k = (0.27, −0.13), but by under 0.1 eV, too little for the method to settle.", "In HSE06, by the DFT code, at the same positions and without spin–orbit coupling or a dipole correction, the layer's gap is 0.43 eV, direct or nearly so. The crystal's gap in HSE06 is zero.", "In the DFT code's r²SCAN+rVV10, with no dipole correction, the layer's gap is none, or under 0.05 eV, with spin–orbit coupling and 0.21 eV without. The coupling may have inverted the bands, which wasn't tested."]}, "run_times": {"this_property": ["r²SCAN+rVV10 single point, 15 runs (15 atoms): from 24 s (20 k-points) to 4.7 min (728 k-points) on 16 vCPUs (Intel Xeon), summing to 44 min.", "r²SCAN+rVV10 single point (15 atoms, 16 k-points, cell with vacuum): 1.8 min on 4 vCPUs (Intel Xeon).", "r²SCAN+rVV10 relaxation in a fixed cell, 5 runs (15 atoms, 56 k-points, cell with vacuum): from 62 s (4 steps) to 1.7 min (6 steps) on 16 vCPUs (Intel Xeon), summing to 7.7 min.", "r²SCAN+rVV10 single point with band energies, 4 runs (15 atoms, 16 k-points, cell with vacuum): from 48 s (bands at 29 k-points) to 2.5 min (bands at 73 k-points) on 16 vCPUs, summing to 5.9 min.", "HSE06 single point with band energies, 5 runs (15 atoms, 5 k-points, cell with vacuum): from 80 s (bands at 9 k-points) to 3.5 min (bands at 15 k-points) on 32 vCPUs (Intel Xeon), summing to 12 min.", "HSE06 single point with band energies (15 atoms, 49 k-points, bands at 11 k-points): 1.9 min on 16 vCPUs (Intel Xeon).", "HSE06 single point (15 atoms, 5 k-points, cell with vacuum): 42 s on 32 vCPUs (Intel Xeon).", "HSE06 single point (15 atoms, 49 k-points): 54 s on 16 vCPUs (Intel Xeon 6975P-C).", "r²SCAN+rVV10+SOC single point with band energies (15 atoms, 20 k-points, bands at 13 k-points): 1.8 min on 16 vCPUs (Intel Xeon).", "Together these used 23 vCPU-hours."]}}